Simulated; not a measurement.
{"formula": "CaB6O10", "space_group": "P2_1/c", "property": "elastic stiffness", "method": {"name": "r²SCAN, from the stresses under strains of about 1% with the atoms relaxed, at 0 K", "program": "dft", "known_error": "In our tests of r²SCAN on semiconductors and insulators without moments, the bulk modulus was typically 6% from the measured one (167 crystals), and the shear modulus 4%, mostly too high (57)."}, "notes": ["The constants are the independent ones, in Voigt's notation, with x along a and y in the plane of a and b.", "The first three moduli are a polycrystal's, as Hill's means of Reuss's and Voigt's bounds, and they give the sound speeds and the Debye temperature. The hydrostatic bulk modulus is a single crystal's, in the limit of zero pressure. The minimum conductivity is Cahill's estimate of what vibrations alone would carry in the same solid fully disordered, at high temperature, and isn't the crystal's.", "An elastically stable crystal can still have unstable vibrations.", "The remaining notes are on the crystal's structure and ground state.", "The gap in r²SCAN is typically 20 to 30% too narrow, by our tests."], "structure": {"cell": {"a": 9.81, "b": 8.715, "c": 9.094, "beta": 116.8}, "sites": [["Ca", "4e", 0.2208, 0.1155, 0.4611], ["B", "4e", 0.0824, 0.0254, 0.7641], ["B", "4e", 0.0815, 0.735, 0.3776], ["B", "4e", 0.2167, 0.53, 0.5624], ["B", "4e", 0.3251, 0.5542, 0.2532], ["B", "4e", 0.4433, 0.1199, 0.2808], ["B", "4e", 0.4981, 0.2277, 0.0596], ["O", "4e", 0.0237, 0.6331, 0.2495], ["O", "4e", 0.0509, 0.6124, 0.8504], ["O", "4e", 0.1547, 0.0768, 0.9362], ["O", "4e", 0.169, 0.6822, 0.5344], ["O", "4e", 0.1961, 0.033, 0.6982], ["O", "4e", 0.3189, 0.0064, 0.219], ["O", "4e", 0.3741, 0.6382, 0.3966], ["O", "4e", 0.4048, 0.549, 0.1632], ["O", "4e", 0.4216, 0.2308, 0.1531], ["O", "4e", 0.4302, 0.1902, 0.4192]], "relaxed_in": "r²SCAN", "starting_structure": "a calculated one from the Materials Project"}, "values": {"bulk_modulus_GPa": 70.0, "shear_modulus_GPa": 39.9, "young_modulus_GPa": 101, "poisson_ratio": 0.26, "elastically_stable": true, "elastic_constants_GPa": {"C11": 104, "C12": 39.9, "C13": 47.7, "C22": 145, "C23": 42.5, "C33": 128, "C44": 62.7, "C55": 43.1, "C66": 30.3, "C15": 0.8, "C25": 6.1, "C35": 10.0, "C46": 21.0}, "density_g_per_cm3": 2.54, "hydrostatic_bulk_modulus_GPa": 69.2, "bulk_modulus_bounds_GPa": [69.2, 70.8], "shear_modulus_bounds_GPa": [36.1, 43.7], "universal_anisotropy_index": 1.1, "bulk_over_shear_modulus": 1.75, "young_moduli_along_x_y_z_GPa": [81.7, 124, 100], "linear_compressibilities_along_x_y_z_per_TPa": [6.08, 4.02, 4.34], "longitudinal_sound_speed_km_per_s": 6.97, "transverse_sound_speed_km_per_s": 3.97, "mean_sound_speed_km_per_s": 4.41, "debye_temperature_K": 605, "minimum_lattice_thermal_conductivity_W_per_m_K": 1.8}, "measured": ["Measured: density 2.546 g/cm³ (single crystal, X-ray density, X-ray diffraction)."], "ground_state": {"method": "r²SCAN", "program": "dft", "energy_above_hull_meV_per_atom": 0, "magnetic_order": "none"}, "run_times": {"this_property": ["r²SCAN relaxation in a fixed cell for the elastic constants, 9 runs (68 atoms, 36 k-points): from 28 s (3 steps) to 79 s (6 steps) on 16 vCPUs (AMD EPYC), summing to 9.3 min."]}}